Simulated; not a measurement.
{"title": "Diffusion of Sb through NbAl₃, by Al vacancies", "series": ["Guests in NbAl₃, on the Al site", "Sb in intermetallic compounds, on a host atom's site"], "method": "Plane-wave PAW DFT in our DFT code, in a neutral periodic cell of the ideal crystal, of fixed size, at 0 K, with no zero-point energy or spin–orbit coupling. The learned potential PET-OMat-S 1.0 proposed starting structures, and gives none of the values. r²SCAN relaxed them with quicker settings: a 2×2×2 k-mesh, a smearing of 0.2 eV, coarser grids, larger cores for a host's late metals, and plane waves that fade out around 390 eV. r²SCAN's energies are single points at those structures, on a 6×6×5 mesh (interpolated from a coarser one) with that cutoff at 390 eV and a search for lower electronic and magnetic states, and are extrapolated from a smearing of 0.1 eV to none. PBEsol, RPBE and optB86b-vdW gave single points on the coarse mesh, with spin only where r²SCAN has moments and with those structures stretched to each one's own lattice, and take r²SCAN's correction for the mesh.", "search": "The potential found 16 forms and tried 56 paths between them. r²SCAN then made 15 relaxations, screened the saddles that could matter by single points, and made 4 climbing-image elastic bands, from bent starts. No saddle's vibrations were calculated. The search allows one vacancy, within 5.2 Å of the guest, and at most one host atom on a wrong site, so it leaves out clusters of vacancies. This is diffusion through the perfect lattice, while in a real film grain boundaries are often much faster.", "definitions": "The migration barrier is the highest saddle of the lowest path found on which the guest can travel without end, over the defect's lowest form. The pair has to travel as a whole, so the vacancy must also get round the guest, or leave it and come back. A binding energy is positive where the two attract. The activation energies are the highest saddle over the lone guest on its site, with and without the cost of making the vacancy, and hold at low temperature while few guests are paired. But where a vacancy costs less than the binding energy, most guests on these sites are paired in equilibrium, so the one with equilibrium vacancies counts from the pair, and equals the migration barrier. Clusters aren't allowed for. A guest that prefers another sort of site has to pay that difference too. A removed host atom goes to a reservoir at either of two limits. Each is where the host meets that pure element (body-centred cubic Nb; face-centred cubic Al) or, if that comes first, where the other element's vacancies cost nothing. Each method has its own limits, which are named as in r²SCAN. These are outer bounds, which ignore antisites, the host's other compounds and any that the guest would form. A relaxation volume is by how much the defect would swell the crystal at a fixed shape (which the bulk modulus also assumes), and directions are on the conventional cell's three axes.", "known_errors": "Against measurements, the main method's activation energies with equilibrium vacancies, taken at a pure element's chemical potential or midway between the two and not at these records' narrower limits, were 51% off on average (2.25 eV, and at worst 101% too high, for Mo in MoSi₂) for 10 cases in TiC, ZrC, NbC, NiAl, MoSi₂, TiSi₂, CoSi₂ and TiN, and 9 were too high. That misses our mark for the values. The other functionals erred alike. The cell's size and the search's limits explain a part. The rest, which wasn't tested, is probably that real samples are off stoichiometry, and diffuse by clusters of defects or along boundaries. So diffusion in a real film may be many decades faster. The barrier wasn't checked apart from the other terms. In tests, a final mesh 1.6 times as dense moved 9 barriers by 0.01 eV on average (0.4% of their size, and 0.03 eV at most), and 21 vacancies' formation energies by 0.03 eV on average (1.4% of their size, and 0.13 eV at most). Cells of twice the size moved 14 barriers by 0.09 eV on average (3.0% of their size, and 0.39 eV at most), and 12 vacancies' formation energies by 0.07 eV on average (2.3% of their size, and 0.29 eV at most). VASP in our DFT code's place moved 7 barriers by 0.01 eV on average (0.3% of their size, and 0.02 eV at most), and 4 vacancies' formation energies by 0.01 eV on average (0.3% of their size, and 0.02 eV at most). The search can miss a lower path or form. Of 53 routes that a test searched again, twice as hard and with other potentials, 4 ended with a saddle or a resting form over 0.1 eV lower, and 2 with one that much higher, by up to 23% of the barrier. Binding energies are less sure in proportion. The denser mesh moved 7 of them by 0.03 eV on average (9% of their size, and 0.06 eV at most), and the larger cells moved 10 by 0.04 eV (10%, and 0.14 eV at most).", "host": {"name": "NbAl₃", "structure": "TiAl₃ type", "space_group": "I4/mmm (139)", "r²SCAN lattice constants, Å": [3.835, 3.835, 8.579], "r²SCAN bulk modulus, GPa": 136, "supercell": "108 sites, at least 11.5 Å from their images", "formation energy, eV per atom": {"r²SCAN": -0.48, "PBEsol": -0.42, "RPBE": -0.42, "optB86b-vdW": -0.42}, "r²SCAN mean Bader charges, e": {"Nb": -0.58, "Al": 0.19}, "r²SCAN chemical potentials, in eV from the pure elements'": {"Nb-rich": {"Nb": 0.0, "Al": -0.64}, "Al-rich": {"Nb": -1.93, "Al": 0.0}}}, "values": {"migration barrier, eV": {"r²SCAN": 1.24, "PBEsol": 1.04, "RPBE": 1.06, "optB86b-vdW": 1.01}, "vacancy's formation energy, eV": {"against pure Al": {"r²SCAN": 2.42, "PBEsol": 2.29, "RPBE": 2.06, "optB86b-vdW": 2.18}, "Nb-rich": {"r²SCAN": 1.78, "PBEsol": 1.73, "RPBE": 1.5, "optB86b-vdW": 1.62}, "Al-rich": {"r²SCAN": 2.42, "PBEsol": 2.29, "RPBE": 2.06, "optB86b-vdW": 2.18}}, "activation energy with equilibrium vacancies, eV": {"Nb-rich": {"r²SCAN": 2.18, "PBEsol": 2.02, "RPBE": 1.82, "optB86b-vdW": 1.89}, "Al-rich": {"r²SCAN": 2.83, "PBEsol": 2.59, "RPBE": 2.38, "optB86b-vdW": 2.45}}, "binding energy of the lowest pair, eV": {"r²SCAN": 0.84, "PBEsol": 0.75, "RPBE": 0.74, "optB86b-vdW": 0.75}, "activation energy at a fixed concentration of vacancies, eV": {"r²SCAN": 0.4, "PBEsol": 0.29, "RPBE": 0.32, "optB86b-vdW": 0.27}, "the path's highest hop that moves the guest": {"in which": "the guest moves 2.28 Å", "its top over the lowest pair, eV": {"r²SCAN": 1.22, "PBEsol": 1.03, "RPBE": 1.01, "optB86b-vdW": 1.01}}, "directions": "That barrier is for travel within the (0 0 1) plane or any equivalent. A vacancy that goes further than 5.2 Å from the guest wasn't tried, and might open more directions at that barrier.", "migration barrier in all three dimensions (an upper bound), eV": {"r²SCAN": 2.13, "PBEsol": 1.95, "RPBE": 1.9, "optB86b-vdW": 1.9}, "agreement": "r²SCAN, PBEsol, RPBE and optB86b-vdW put the migration barrier from 1.01 to 1.24 eV, a spread of 19% of r²SCAN's value."}, "rates": {"about": "Each is log₁₀ of a rate in s⁻¹, as ν exp(−E/kT) with that functional's energy. ν is 5.3 THz, the frequency in a sine-shaped well of the limiting hop's r²SCAN height, length and mass. That leaves out the entropy and the number of equivalent hops, which can add two or more decades, and an error of 0.1 eV is 0.75 decades at 400 °C.", "one pair's passages over the highest saddle": {"100 °C": {"r²SCAN": -4.0, "PBEsol": -1.3, "RPBE": -1.6, "optB86b-vdW": -1.0}, "400 °C": {"r²SCAN": 3.4, "PBEsol": 4.9, "RPBE": 4.8, "optB86b-vdW": 5.1}, "800 °C": {"r²SCAN": 6.9, "PBEsol": 7.8, "RPBE": 7.8, "optB86b-vdW": 8.0}}}, "the lowest form, in r²SCAN": {"form": "The guest is on a site of Al, 0.1 Å from its centre. Empty site: Al (2.8 Å from the guest).", "guest's nearest atoms' distances, Å": {"Al": [2.76, 2.76, 2.83, 2.83, 2.99, 3.05, 3.05], "Nb": [2.84, 2.84, 2.88, 2.95]}, "guest's Bader charge, e": -1.38, "guest's Bader volume, Å³": 26.9, "guest's moment, μB": 0.0, "relaxation volume, Å³": 2.7, "atoms around the guest (x y z from it, Å)": "Al -1.92 -1.98 -0.03; Al -1.92 1.98 -0.03; Al 2.03 1.97 -0.07; Al 2.03 -1.97 -0.07; Nb 0.10 -1.94 2.06; Nb 0.10 1.94 2.06; Nb -1.84 0.00 -2.21; Nb 1.96 0.00 -2.20; Al 2.00 0.00 2.21; Al 0.06 -1.96 -2.34; Al 0.06 1.96 -2.34"}, "the highest saddle, in r²SCAN": {"on a hop in which": "an atom of Al moves 2.39 Å", "that atom's nearest atoms' distances, Å": {"Nb": [2.61, 2.66], "Al": [2.62, 2.74, 2.79, 2.93, 3.1], "Sb": [2.94]}, "guest's nearest atoms' distances, Å": {"Al": [2.79, 2.8, 2.86, 2.94, 2.97, 3.03, 3.05, 3.05], "Nb": [2.84, 2.87, 2.9, 2.91]}, "guest's Bader charge, e": -1.31, "guest's Bader volume, Å³": 26.0, "guest's moment, μB": 0.0, "relaxation volume, Å³": 4.3, "atoms around the guest (x y z from it, Å)": "Al -1.90 2.04 0.00; Al 1.94 -2.02 -0.01; Nb -1.82 0.08 -2.18; Al 2.03 2.02 0.00; Nb 0.09 -1.82 2.22; Nb 0.07 1.96 2.14; Nb 1.97 0.06 -2.14; Al -1.08 -2.73 0.01; Al -1.89 0.04 2.28; Al 0.07 -1.93 -2.34; Al 2.04 0.06 2.27; Al 0.08 2.03 -2.28"}, "path": {"about": "Energies here are r²SCAN's with the quicker settings, over form A, which is the lowest with the final ones. These hops can be repeated without end, and each round advances the guest by 1.92 Å along [1 0 0] on average.", "forms": {"A": {"energy, eV": 0.0, "form": "The guest is on a site of Al, 0.1 Å from its centre. Empty site: Al (2.8 Å from the guest)."}, "B": {"energy, eV": 0.33, "form": "The guest is on a site of Al, 0.22 Å from its centre. Empty site: Al (2.5 Å from the guest)."}, "C": {"energy, eV": 0.86, "form": "The guest is on a site of Al, 0.02 Å from its centre. Empty site: Al (3.8 Å from the guest)."}}, "hops": [{"from": "B", "to": "C", "in which": "an atom of Al moves 2.39 Å", "top, eV": 1.22}, {"from": "C", "to": "B", "in which": "an atom of Al moves 2.39 Å", "top, eV": 1.22}, {"from": "B", "to": "B", "in which": "the guest moves 2.28 Å", "top, eV": 1.19}]}, "run_times": ["r²SCAN relaxation of the perfect supercell, in our DFT code (108 atoms): 38 s on 16 vCPUs (AMD EPYC).", "r²SCAN single points at the full cutoff, on the fine mesh with a search for lower electronic states, and on the coarse mesh, in our DFT code, 7 runs (107 to 108 atoms): 24 to 30 s each on one H100.", "single points in PBEsol, RPBE, optB86b-vdW, in our DFT code, 4 runs (107 to 108 atoms): 9 to 23 s each on one H100.", "relaxations of a reference crystal or molecule in each functional, in our DFT code, 8 runs (1 to 6 atoms): 5 to 56 s each on 8 vCPUs (AMD EPYC, Intel Xeon).", "a search for forms and paths with the learned potential PET-OMat-S 1.0, which only proposes structures (107 atoms): 255 s on 8 vCPUs (Intel Xeon).", "a stretch of the search for the lowest path, which is many r²SCAN relaxations and elastic bands, in our DFT code (107 atoms): 71 s on one H100.", "a search for single sites' forms with the learned potential PET-OMat-S 1.0, which only proposes structures, 2 runs (107 to 108 atoms): 50 to 276 s each on 4 vCPUs (AMD EPYC, Intel Xeon).", "r²SCAN relaxations of one site, in our DFT code, 2 runs (107 to 108 atoms): 106 to 128 s each on 8 vCPUs (AMD EPYC, AMD EPYC 9755)."]}